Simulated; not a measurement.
{"formula": "NaCu3ZrTe4", "space_group": "P-43m", "property": "spin–orbit splittings at the band edges", "method": {"name": "r²SCAN with spin–orbit coupling", "program": "dft", "known_error": "In our tests on 11 semiconductors with no atom heavier than tellurium, r²SCAN's split-off energies were typically 5% under the measured ones (in Carrier and Wei, arXiv:cond-mat/0403409), while its gaps are usually too narrow, and its spin splittings have had only one test against measurement (Sakano et al., arXiv:1205.3005)."}, "notes": ["The bands, and so the gap, were made self-consistent with spin–orbit coupling, with no atom moved.", "The remaining notes are on the crystal's structure and ground state.", "r²SCAN+rVV10 puts Cu's and Ag's filled d levels too high, so such a compound's gap is typically 0.6 to 1.1 eV too narrow, and can close."], "structure": {"cell": {"a": 6.32}, "sites": [["Na", "1a", 0, 0, 0], ["Cu", "3c", 0, 0.5, 0.5], ["Zr", "1b", 0.5, 0.5, 0.5], ["Te", "4e", 0.256, 0.256, 0.256]], "relaxed_in": "r²SCAN+rVV10", "starting_structure": "a calculated one from the Open Quantum Materials Database"}, "values": {"r²SCAN_gap_without_the_coupling_eV": 1.77, "r²SCAN_gap_with_the_coupling_eV": 1.7, "valence_top_at": "R", "conduction_bottom_at": "X", "valence_split_off_energy_eV": 0.19, "valence_spin_splitting_meV": 0, "conduction_spin_splitting_meV": 0, "conduction_spin_splitting_coefficient_α_eV_Å": 0.08}, "ground_state": {"method": "r²SCAN+rVV10", "program": "dft", "energy_above_hull_meV_per_atom": 125, "magnetic_order": "none"}, "notes_on_the_results": {"notes": ["Without the coupling, the valence edge at R is a threefold level. With it, the edge there is fourfold, counting spins, and a twofold level lies 191 meV lower, which is the split-off energy.", "Without the coupling, the conduction edge isn't a threefold level that lies clear of the other bands, so it gets no split-off energy.", "Spins at the valence edge: the band's two branches lie within 1 meV of each other. At R the level is fourfold, or nearly, so no one linear coefficient describes it.", "Spins at the conduction edge: the band's two branches lie within 1 meV of each other. Near X they part by 2αk, with a linear coefficient α of 0.08 eV Å across [1 0 0] and next to nothing along it. The spins turn the opposite way to k as k goes round the point, in Dresselhaus's pattern. Their component along any one axis makes up at most 50% of their squared length, with each direction of k weighted by its splitting squared. The points that are equivalent to it, or nearly, have other axes, and over them all the share is 33%. Rashba's pattern makes up 0% of the spins' squared length, with the same weights."]}, "run_times": {"this_property": ["r²SCAN single point, 2 runs (9 atoms): 4 s (54 k-points) and 5 s (256 k-points) on 4 vCPUs (AMD EPYC).", "r²SCAN single point with band energies, 3 runs (9 atoms, 54 k-points): from 6 s (bands at 19 k-points) to 8 s (bands at 29 k-points) on 4 vCPUs (AMD EPYC), summing to 20 s.", "r²SCAN+SOC single point with band energies (9 atoms, 54 k-points, with a search for the band edges over many further k-points): 14 s on 16 vCPUs (AMD EPYC).", "Together these used 5.7 vCPU-minutes."]}}